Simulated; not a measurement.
{"formula": "InSe3", "space_group": "P1", "property": "effective masses", "method": {"name": "r²SCAN+rVV10 without spin–orbit coupling or phonons, as the bare bands' conductivity masses, averaged over each edge's carriers at 300 K", "program": "The DFT code and BoltzTraP2 26.3.1"}, "notes": ["The layers lie in the ac plane.", "A carrier's mass is the harmonic mean over directions.", "The distance to the next band is the least at one k-point, among the states within 0.1 eV of the edge.", "Coordinates of k are in the reciprocal axes of the conventional cell."], "caution": "Some of these results are doubtful; see the notes after them.", "values": {"electron_mass_mₑ": 0.47, "electron_masses_by_direction_mₑ": {"at 5° from the normal to the ab plane": 0.36, "at 26° from a": 0.49, "at 4° from [1−10]": 0.64}, "electron_mass_within_layers_mₑ": 0.44, "electron_density_of_states_mass_mₑ": 1.0, "effective_density_of_conduction_states_at_300_K_per_cm3": 2.6e+19, "conduction_bottom_at": "near k = (0.14, 0.02, 0.27)", "distance_to_the_next_conduction_band_eV": 0.67, "hole_mass_mₑ": 0.98, "hole_masses_by_direction_mₑ": {"at 2° from a": 0.36, "at 3° from c": 3.7, "at 3° from the normal to the ac plane": 26}, "hole_mass_within_layers_mₑ": 0.66, "hole_density_of_states_mass_mₑ": 2.5, "effective_density_of_valence_states_at_300_K_per_cm3": 9.9e+19, "valence_top_at": "zone-boundary point k = (0, 0, 0.5)", "distance_to_the_next_valence_band_eV": 0.42}, "structure": {"cell": {"a": 3.958, "b": 7.091, "c": 8.586, "alpha": 71.81, "beta": 88.46, "gamma": 80.68}, "sites": [["In", "1a", 0, 0, 0], ["In", "1a", 0.4626, 0.276, 0.6024], ["Se", "1a", 0.033, 0.3248, 0.2339], ["Se", "1a", 0.3261, 0.5425, 0.3147], ["Se", "1a", 0.4531, 0.0375, 0.2218], ["Se", "1a", 0.5684, 0.7863, 0.912], ["Se", "1a", 0.5727, 0.9018, 0.621], ["Se", "1a", 0.9267, 0.3548, 0.7749]], "relaxed_in": "r²SCAN+rVV10", "starting_structure": "a calculated one from the Alexandria database"}, "ground_state": {"method": "r²SCAN+rVV10", "program": "dft", "energy_above_hull_meV_per_atom": 84, "magnetic_order": "none"}, "notes_on_the_results": {"notes": ["HSE06 puts the conduction bottom at zone-boundary point k = (0, 0.5, 0.5), so the electrons' masses may differ from these.", "The gap of these bands, 0.45 eV, is well under HSE06's with spin–orbit coupling, 0.93, so their edges may be other states than the real ones, or have other shapes.", "The remaining notes are on the crystal's structure and ground state.", "Another structure of this formula, one from Alexandria in space group P1 too but with its atoms arranged differently, lies 22 meV per atom below the crystal.", "In r²SCAN+rVV10, a gap as narrow as this crystal's is often half the real one, or less."], "on_the_method": {"known_error": "These bands' gap is far from HSE06's, which our tests don't cover, and a light band's mass can then be off by a factor of two or more."}}, "run_times": {"this_property": ["r²SCAN+rVV10 single point with band energies, 5 runs (8 atoms, 112 k-points): from 16 s (bands at 141 k-points) to 35 s (bands at 320 k-points) on 16 vCPUs (AMD EPYC), summing to 2.0 min.", "r²SCAN+rVV10 single point with band energies (8 atoms, 112 k-points, bands at 1 k-point): 30 s on 4 vCPUs (AMD EPYC).", "BoltzTraP2, band interpolation and Boltzmann transport (8 atoms, 3 bands, 639 irreducible k-points): 11 s on 4 vCPUs (Intel Xeon).", "Together these used 34 vCPU-minutes."]}}